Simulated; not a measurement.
{"formula": "ZnCoP2O7", "space_group": "P-1", "property": "orbital make-up of the electronic states", "method": {"name": "r²SCAN+U (U = 2.3 eV on Co), with Löwdin's projections of the states", "program": "our DFT code", "known_error": "In our tests on eleven compounds of Cr to Ni, VASP's U, which acts on other orbitals than our DFT code's, gave the d states 1 to 9 points more of the valence edge, in one made the lowest empty state another band's, and moved the d states' centre up by up to 0.4 eV and the anion's p down by up to 0.6 in the five where those were compared, while another choice of orbitals often changes a share by 10 to 60% of itself."}, "notes": ["Our DFT code projects the states on free atoms' orbitals, made orthogonal by Löwdin's method, and our own script averages over energy, so counts and shares are approximate.", "A shell's centre is the mean energy of the middle 80% of its filled states, over all its element's atoms, and its marks are the means around their 10% and 90% points. Its count includes its share of the bonds, so a formally empty shell has one too.", "What a shell has below the lowest energy that is counted, as in the 2s bands of N, O and F, is left out, so its count can be short.", "In our tests against measurement (in arXiv:1505.05245 and arXiv:2007.11150), r²SCAN put the d states of Zn and Cd 1.6 to 3.2 eV too high.", "Energies are from the valence-band top, and states are counted down to −12 eV, or −17 for Zn 3d. A shell may have gaps between its marks, so its centre is a mean and needn't be a level. Weight in a distant band can pull a mark far out, and the centre too.", "The U lowers the filled states of the shell that it acts on and raises the empty ones, so these figures depend on its size.", "The shares of the highest filled and the lowest empty state are means over any states that are degenerate with them. Those within 0.3 eV can differ, since a flatter band nearby can outweigh that state.", "The rest of the states lies in shells that aren't named, such as most elements' outer s, or in no orbital, as between the atoms. Most metals' empty p shells aren't projected on, so their neighbours' counts and shares take in part of that weight.", "The remaining notes are on the crystal's structure and ground state.", "In our tests on oxides, the gap in r²SCAN with a U missed measured ones by 0.5 eV on average, and was about as often too wide as too narrow.", "r²SCAN+U can choose the wrong magnetic order, or give one to a crystal that really has none."], "caution": "The crystal's structure or ground state is in some doubt; see the notes after the results.", "values": {"filled_shells": {"Zn 3d": {"electrons_per_atom": 10.0, "centre_eV": -5.04, "lower_mark_eV": -6.3, "upper_mark_eV": -3.3}, "Co 3d": {"electrons_per_atom": 7.2, "centre_eV": -2.33, "lower_mark_eV": -5.3, "upper_mark_eV": -0.2}, "P 3p": {"electrons_per_atom": 1.1, "centre_eV": -6.25, "lower_mark_eV": -9.7, "upper_mark_eV": -2.9}, "O 2p": {"electrons_per_atom": 5.1, "centre_eV": -3.93, "lower_mark_eV": -7.7, "upper_mark_eV": -1.3}}, "shares_within_0.3_eV_of_the_valence_band_top_percent": {"Co 3d": 66, "O 2p": 32, "the rest": 1}, "shares_within_0.3_eV_of_the_conduction_band_bottom_percent": {"Co 3d": 94, "O 2p": 2, "the rest": 3}, "shares_of_the_highest_filled_state_percent": {"Co 3d": 66, "O 2p": 32, "the rest": 1}, "shares_of_the_lowest_empty_state_percent": {"Co 3d": 69, "O 2p": 2, "P 3p": 1, "the rest": 28}}, "structure": {"cell": {"a": 6.155, "b": 6.373, "c": 6.713, "alpha": 67.73, "beta": 78.72, "gamma": 81.14}, "sites": [["Zn", "2i", 0.0589, 0.2218, 0.2842], ["Co", "2i", 0.3471, 0.4009, 0.7302], ["P", "2i", 0.1485, 0.709, 0.2688], ["P", "2i", 0.41, 0.8584, 0.8263], ["O", "2i", -0.0085, 0.5783, 0.2172], ["O", "2i", 0.0298, 0.8687, 0.3853], ["O", "2i", 0.2751, 0.7176, 0.762], ["O", "2i", 0.2596, 0.8805, 0.046], ["O", "2i", 0.3263, 0.5426, 0.386], ["O", "2i", 0.366, 0.2669, 0.1043], ["O", "2i", 0.4241, 0.1006, 0.678]], "relaxed_in": "r²SCAN+U (U = 2.3 eV on Co)", "starting_structure": "a calculated one from the Materials Project"}, "ground_state": {"method": "r²SCAN+U", "program": "our DFT code", "energy_above_hull_meV_per_atom": 18, "magnetic_order": "antiferromagnetic"}, "notes_on_the_results": {"notes": ["The remaining notes are on the crystal's structure and ground state.", "The crystal lies 18 meV per atom above another structure of this formula, one from the Materials Project in space group P2_1/c.", "The electrons with a U may settle in several states, and this is the lowest that a search found in this cell."]}, "run_times": {"this_property": ["Our DFT code, r²SCAN+U single point with density of states (44 atoms, 36 k-points, 441-point k-mesh for the density of states, spin-polarised): 3.7 min on 16 vCPUs (AMD EPYC)."]}}